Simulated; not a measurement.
{"formula": "NaGaHfBr6", "space_group": "P-31c", "property": "orbital make-up of the electronic states", "method": {"name": "r²SCAN+rVV10, with Löwdin's projections of the states", "program": "our DFT code", "known_error": "In our tests on 61 crystals, our DFT code and VASP agreed within 0.05 eV on a centre and 1 point on a share nine times in ten, but another choice of orbitals often changes a share by 10 to 60% of itself, and typically moves a centre by 0.1 eV, or by 0.3 for an early metal's d and 0.7 for a metal's p."}, "notes": ["Our DFT code projects the states on free atoms' orbitals, made orthogonal by Löwdin's method, and our own script averages over energy, so counts and shares are approximate.", "A shell's centre is the mean energy of the middle 80% of its filled states, over all its element's atoms, and its marks are the means around their 10% and 90% points. Its count includes its share of the bonds, so a formally empty shell has one too.", "Energies are from the valence-band top, and states are counted down to −17 eV. A shell may have gaps between its marks, so its centre is a mean and needn't be a level. Weight in a distant band can pull a mark far out, and the centre too.", "The shares of the highest filled and the lowest empty state are means over any states that are degenerate with them. Those within 0.3 eV can differ, since a flatter band nearby can outweigh that state.", "The rest of the states lies in shells that aren't named, such as most elements' outer s, or in no orbital, as between the atoms. Most metals' empty p shells aren't projected on, so their neighbours' counts and shares take in part of that weight.", "These states are calculated without spin–orbit coupling, which would split Br 4p and Hf 5d.", "The remaining notes are on the crystal's structure and ground state.", "The gap of a halide in r²SCAN+rVV10 is typically 25 to 35% too narrow, by our tests."], "values": {"filled_shells": {"Ga 4s": {"electrons_per_atom": 1.9, "centre_eV": -3.13, "lower_mark_eV": -5.3, "upper_mark_eV": -0.5}, "Ga 4p": {"electrons_per_atom": 0.9, "centre_eV": null, "lower_mark_eV": null, "upper_mark_eV": -1.9}, "Hf 5d": {"electrons_per_atom": 2.5, "centre_eV": null, "lower_mark_eV": null, "upper_mark_eV": -2.3}, "Br 4p": {"electrons_per_atom": 5.4, "centre_eV": -2.52, "lower_mark_eV": -4.0, "upper_mark_eV": -1.3}}, "shares_within_0.3_eV_of_the_valence_band_top_percent": {"Br 4p": 59, "Ga 4s": 36, "Hf 5d": 1, "the rest": 2}, "shares_within_0.3_eV_of_the_conduction_band_bottom_percent": {"Hf 5d": 72, "Ga 4p": 12, "Br 4p": 11, "the rest": 5}, "shares_of_the_highest_filled_state_percent": {"Br 4p": 61, "Ga 4s": 37, "the rest": 1}, "shares_of_the_lowest_empty_state_percent": {"Hf 5d": 72, "Ga 4p": 17, "Br 4p": 6, "the rest": 5}}, "structure": {"cell": {"a": 7.153, "c": 12.713}, "sites": [["Na", "2c", "1/3", "2/3", 0.25], ["Ga", "2b", 0, 0, 0], ["Hf", "2d", "2/3", "1/3", 0.25], ["Br", "12i", 0.0305, 0.3752, 0.6302]], "relaxed_in": "r²SCAN+rVV10", "starting_structure": "a calculated one from the Alexandria database"}, "ground_state": {"method": "r²SCAN+rVV10", "program": "our DFT code", "energy_above_hull_meV_per_atom": 46, "magnetic_order": "none"}, "notes_on_the_results": {"notes": ["Part of Ga 4p lies far down, among the s bands, which pull its lower mark down to −14.7 eV, and can pull its centre too, which comes out at −5.09 eV, so neither is given as a value.", "Part of Hf 5d lies far down, among the s bands, which pull its lower mark down to −12.5 eV, and can pull its centre too, which comes out at −4.05 eV, so neither is given as a value."]}, "run_times": {"this_property": ["Our DFT code, r²SCAN+rVV10 single point with density of states (18 atoms, 48 k-points, 405-point k-mesh for the density of states): 35 s on 16 vCPUs (Intel Xeon)."]}}